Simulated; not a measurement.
{"material": "amorphous Hf₆₂Y₂₀Mg₁₈ oxynitride with 30% N", "nominal_atomic_percent": {"Hf": 24.84, "Mg": 7.21, "N": 17.98, "O": 41.95, "Y": 8.01}, "how_its_cells_were_made": "The learned potential PET-MAD-S 1.6 cooled 6 melts of about 100 atoms (starting temperature 4500 K) at 98 to 99 K/ps, with its pressure corrected to DFT's, to 45% of their starting temperature, and then to 300 K in a few ps. VASP, in r²SCAN+rVV10 without spin, then relaxed each glass's atoms and volume at 0 K. Springs kept the hot anions from pairing. So fast a quench leaves more disorder than a real glass has, and the composition may really crystallise or unmix.", "cell": "Number 1 of 6. One cell's values scatter about the glass's.", "atoms_in_the_cell": {"Hf": 25, "Mg": 7, "N": 18, "O": 42, "Y": 8}, "structure": {"method": "A learned potential's quench, last relaxed in r²SCAN+rVV10 by our DFT code.", "cubic_cell_side_angstrom": 10.963, "positions_angstrom": {"Hf": [[1.07, 6.18, 0.82], [10.86, 8.94, 9.17], [3.22, 5.32, 5.81], [4.01, 2.09, 5.62], [9.14, 6.57, 2.97], [9.48, 5.17, 10.17], [8.42, 8.53, 0.59], [0.54, 4.62, 4.15], [6.66, 3.25, 4.07], [7.2, 2.38, 7.44], [5.64, 9.94, 0.08], [6.39, 5.4, 1.54], [9.03, 3.47, 1.92], [6.65, 10.75, 5.44], [4.25, 0.68, 8.51], [1.72, 6.53, 8.66], [7.24, 10.28, 8.54], [6.13, 5.52, 5.89], [7.07, 0.72, 2.35], [10.04, 0.21, 7.03], [2.92, 0.94, 0.45], [1.15, 2.96, 6.98], [1.22, 1.51, 3.71], [0.52, 9.41, 1.4], [3.49, 7.29, 3.32]], "Mg": [[9.11, 5.15, 6.32], [3.06, 8.47, 0.23], [6.42, 8.69, 2.84], [9.42, 2.43, 5.02], [0.94, 3.02, 1.11], [9.74, 9.92, 3.81], [1.99, 0.04, 6.62]], "N": [[10.84, 2.97, 3.04], [4.83, 3.95, 4.92], [2.92, 1.93, 7.35], [10.31, 5.48, 1.76], [4.73, 6.7, 4.97], [6.52, 9.35, 6.91], [1.16, 8.06, 10.45], [2.11, 6.01, 4.19], [2.12, 3.39, 4.99], [2.67, 1.86, 2.29], [6.98, 8.75, 9.88], [7.81, 4.79, 3.14], [5.63, 1.24, 6.79], [9.95, 8.42, 2.32], [7.25, 9.99, 1.36], [6.02, 0.48, 9.66], [7.44, 7.19, 1.82], [7.58, 3.71, 5.91]], "O": [[9.14, 9.51, 8.1], [10.56, 3.94, 5.85], [0.06, 7.48, 7.74], [8.48, 1.06, 8.53], [7.75, 6.61, 6.2], [10.79, 1.99, 8.13], [9.33, 7.25, 10.1], [8.27, 2.11, 3.41], [0.53, 5.4, 9.93], [2.42, 10.15, 1.44], [1.93, 7.66, 1.91], [2.09, 4.71, 7.67], [3.87, 2.2, 10.09], [2.57, 7.14, 6.84], [8.86, 5.22, 8.34], [8.4, 0.93, 5.99], [5.15, 0.65, 1.37], [8.1, 1.78, 0.88], [0.23, 10.9, 2.87], [2.08, 4.58, 1.32], [3.69, 10.27, 10.2], [10.1, 10.01, 10.87], [2.84, 0.61, 4.84], [5.7, 1.25, 4.04], [10.25, 6.29, 4.73], [6.18, 3.33, 8.78], [7.85, 10.34, 3.83], [0.7, 10.4, 8.09], [4.6, 5.89, 2.32], [5.29, 4.66, 10.96], [10.18, 3.32, 0.1], [7.9, 4.5, 0.34], [4.87, 5.48, 7.38], [5.81, 3.29, 2.14], [5.37, 9.54, 4.35], [4.61, 8.72, 1.75], [1.08, 1.36, 10.93], [2.74, 8.83, 4.5], [10.55, 9.67, 5.6], [3.24, 6.45, 9.89], [0.32, 1.29, 5.7], [3.51, 10.14, 7.43]], "Y": [[4.18, 4.45, 9.22], [9.99, 1.34, 10.19], [3.66, 3.9, 2.7], [3.84, 10.58, 3.14], [4.38, 8.56, 6.23], [0.83, 7.84, 5.51], [8.11, 7.46, 8.15], [6.12, 2.55, 10.86]]}}, "density": {"method": "The volume that VASP's r²SCAN+rVV10 gave after the learned potential's quench.", "known_error": "It was 4% from the measured density (root mean square) in 45 oxide glasses and dense films.", "g_per_cm3": 7.9}, "thermal_conductivity": {"method": "Calculated by the harmonic theory of Allen and Feldman, in r²SCAN+rVV10 without spin, by our plane-wave PAW DFT code. That relaxed the cell's atoms again at its volume, to 0.003 eV/Å, and found its force constants by perturbation theory, at 500 eV and Γ. They were interpolated to 4×4×4 wavevectors, with the long-ranged forces of the Born charges. A mode's diffusivity sums its couplings to the others by the heat flux, and we gave that sum's delta function a Gaussian's standard deviation of 1.1 meV, which is four spacings of the lower half of the modes. The modes have Bose–Einstein statistics, and the structure is frozen at every temperature. Anharmonicity, the long free paths of sound waves, any electrons' heat and a film's interfaces are left out.", "known_error": "It usually reads low, and it failed its check on films. For about 55 bulk oxide glasses at room temperature, it gave a median 0.8 of the measured value, and 0.65 to 1.1 for eight in ten. About a quarter of those were measured as diffusivities, which we multiplied by our own heat capacities. For 19 oxide and nitride films the median was 0.8 too, but that range was 0.5 to 1.6, and it predicted the changes between one laboratory's films no better than assuming none. In–Zn and In–Ga–Zn oxides read 0.45 to 0.75, and no oxide of Hf or Zr could be checked. Other temperatures are nearly unchecked, and the cold values can be much lower still, as Si₃N₄'s was at 100 K.", "at_300_k_w_per_m_k": 0.759, "along_x_y_and_z_at_300_k_w_per_m_k": [0.76, 0.761, 0.755], "by_temperature_w_per_m_k": {"100 K": 0.379, "150 K": 0.522, "200 K": 0.628, "250 K": 0.705, "300 K": 0.759, "400 K": 0.826, "500 K": 0.862, "600 K": 0.884}}, "dielectric_response": {"method": "Perturbation theory in r²SCAN+rVV10 by our DFT code, on a shifted 2×2×2 mesh, with the ions' part from the harmonic modes at Γ. One soft mode can dominate that part in a cell.", "known_error": "These weren't themselves checked against measurements. In 356 oxide cells both constants were a median 2% above those of a method in VASP, whose static constant erred by about 25% against measured oxides. That one was 1.6 to 1.8 times too high for five of nine films with much La or Zr, and only 0.4 to 0.6 of the four highest measured constants, those of Nb₂O₅, SrTa₂O₆, LaLuO₃ and a bismuth borate.", "electronic_dielectric_constant": 4.86, "static_dielectric_constant": 22.1, "mean_born_charges_e": {"Hf": 4.64, "Mg": 2.13, "N": -3.1, "O": -2.54, "Y": 3.93}}, "run_times": ["r²SCAN+rVV10 relaxation, perturbation theory with a field and Allen–Feldman sums in our DFT code (100 atoms): 845 s on 16 vCPUs (AMD EPYC)."]}